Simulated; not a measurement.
{"formula": "NaCoZnH6", "space_group": "P312", "property": "spin–orbit splittings at the band edges", "method": {"name": "r²SCAN with spin–orbit coupling", "program": "dft", "known_error": "In our tests on 11 semiconductors with no atom heavier than tellurium, r²SCAN's split-off energies were typically 5% under the measured ones (in Carrier and Wei, arXiv:cond-mat/0403409), while its gaps are usually too narrow, and its spin splittings have had only one test against measurement (Sakano et al., arXiv:1205.3005)."}, "notes": ["The bands, and so the gap, were made self-consistent with spin–orbit coupling, with no atom moved.", "Coordinates of k are in the reciprocal axes of the conventional cell.", "The remaining notes are on the crystal's structure and ground state.", "The gap in r²SCAN is typically 20 to 30% too narrow, by our tests."], "structure": {"cell": {"a": 4.403, "c": 4.864}, "sites": [["Na", "1a", 0, 0, 0], ["Co", "1d", "1/3", "2/3", 0.5], ["Zn", "1f", "2/3", "1/3", 0.5], ["H", "6l", 0.0521, 0.3995, 0.3064]], "relaxed_in": "r²SCAN", "starting_structure": "a calculated one from the Alexandria database"}, "values": {"r²SCAN_gap_without_the_coupling_eV": 1.89, "r²SCAN_gap_with_the_coupling_eV": 1.86, "valence_top_at": "A", "conduction_bottom_at": "near k = (0.33, 0.33, 0.46)", "valence_spin_splitting_meV": 0, "valence_spin_splitting_coefficient_α_eV_Å": 0.08, "conduction_spin_splitting_meV": 26}, "ground_state": {"method": "r²SCAN", "program": "dft", "energy_above_hull_meV_per_atom": 0, "magnetic_order": "none"}, "notes_on_the_results": {"notes": ["Without the coupling, neither edge is a threefold level that lies clear of the other bands, so no split-off energy is given.", "Spins at the valence edge: the band's two branches lie within 1 meV of each other. Near A they part by 2αk, with a linear coefficient α of 0.08 eV Å across [0 0 1] and under 0.05 along it. The spins keep mostly to one axis, along [0 0 1]. Their component along it makes up 100% of their squared length, with each direction of k weighted by its splitting squared. But the spin–orbit field that splits the branches keeps less to one axis than the spins do, since they follow it more fully along some axes than along others. The field's share, which is the largest α² over the sum of α² along α's three principal axes, is 47%, and counts as the overall share. Rashba's pattern makes up 0% of the spins' squared length, with the same weights.", "Spins at the conduction edge: the band's two branches lie 26 meV apart, with their spins along [0 0 1]. The edge is a valley away from the k-points at which time reversal makes them meet, so it has no linear coefficient."]}, "run_times": {"this_property": ["r²SCAN+SOC single point with band energies (9 atoms, 5×5×5 k-mesh, with a search for the band edges over many further k-points): 9 s on 16 vCPUs (Intel Xeon)."]}}